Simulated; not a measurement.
{"formula": "Tb2Ni2In", "space_group": "Cmmm", "property": "surface energy and work function", "of": {"face": "(1 1 0)", "termination": "half a plane of In, with Ni at 0.75 Å beneath it as cut"}, "method": {"name": "r²SCAN on a slab", "program": "our DFT code", "known_error": "In our r²SCAN tests, work functions were 0.2 eV too low on average and up to 0.7 (37 faces of 16 crystals), and five elements' mean surface energies within 21% of measurement; compounds' are untested."}, "notes": ["The slab has no spin, so any moment that Ni would take up at the face is left out.", "The surface stress is rough: in our test on one face of a metal, it went from 0.8 to 1.9 N/m with the mesh and the thickness.", "The cut leaves half of one plane on each side, and a face that ends in a whole plane can have very different values.", "The cut breaks 14.7 Tb–In (3.31 Å), 14.7 Tb–Ni (2.82 Å), 3.7 Ni–In (2.85 Å) and 3.7 Ni–Ni (2.40 Å) bonds per nm², for the two new faces together.", "The slab is bare and stoichiometric. A learned potential (PET-OMat) chose its cut and starting positions, from which r²SCAN relaxed it. A reconstruction may have been missed, and no other thickness was tried.", "The remaining notes are on the crystal's structure and ground state.", "Tb is calculated as trivalent, with its 4f electrons held in the core, so their moment and levels are left out. Its PAW file is pslibrary's, regenerated with an added f projector that was set by agreement with VASP."], "structure": {"cell": {"a": 3.866, "b": 14.235, "c": 3.689}, "sites": [["Tb", "4i", 0, 0.1377, 0], ["Ni", "4j", 0, 0.2998, 0.5], ["In", "2c", 0.5, 0, 0.5]], "relaxed_in": "r²SCAN", "starting_structure": "a calculated one from the Materials Project", "slab": {"atoms": 40, "thickness_A": 14.9, "surface_cell": {"a": 3.69, "b": 14.75, "gamma": 90.0}}}, "values": {"surface_energy_J_per_m2": 1.55, "work_function_eV": 3.86, "tensile_surface_stress_averaged_over_directions_N_per_m": 1.3, "outer_atoms_move_out_from_slab_middle_A": {"In": -0.08}}, "ground_state": {"method": "r²SCAN", "program": "our DFT code", "energy_above_hull_meV_per_atom": 0, "magnetic_order_without_4f_moments": "none"}, "notes_on_the_results": {"notes": ["Another cut of this face gives 1.47 J/m²."]}, "run_times": {"this_property": ["The learned potential PET-OMat, first guess at the structure, which DFT may not use (5 atoms): 11 s on 4 vCPUs (AMD EPYC).", "The learned potential PET-OMat, screening and relaxations of candidate slabs, 3 runs (at most 112 atoms): from 29 s (1 face) to 2.5 min (12 faces) on 16 vCPUs, summing to 3.6 min.", "Our DFT code, r²SCAN relaxation in a fixed cell, 2 runs (cell with vacuum): 1.9 min (20 atoms, 50 k-points, 4 steps) and 2.7 min (10 atoms, 100 k-points, 5 steps) on 4 vCPUs.", "Our DFT code, r²SCAN relaxation in a fixed cell, 4 runs (cell with vacuum, 5 steps): from 44 s (20 atoms, 50 k-points) to 70 s (40 atoms, 30 k-points) on 16 vCPUs, summing to 3.6 min.", "Our DFT code, r²SCAN single point, 5 runs: from 51 s (5 atoms, 2,100 k-points) to 4.5 min (10 atoms, 210 k-points, cell with vacuum) on 4 vCPUs, summing to 10 min.", "Our DFT code, r²SCAN single point (10 atoms, 1,050 k-points): 4 s on one H100 GPU.", "Our DFT code, r²SCAN single point, 6 runs: from 17 s (10 atoms, 1,008 k-points) to 2.1 min (40 atoms, 60 k-points, cell with vacuum) on 16 vCPUs, summing to 6.7 min.", "Together these used 4.7 vCPU-hours and 4 s of an H100.", "These runs were for 6 cuts of its faces together."]}}